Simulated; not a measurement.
{"formula": "CsRb2CoCl5", "space_group": "I4/mcm", "property": "band gap", "method": {"name": "HSE06, without phonons or spin–orbit coupling", "program": "dft", "known_error": "In our tests on 44 magnetic insulators of 3d metals, HSE06 missed the measured gap, mostly an edge of absorption, by 0.7 eV on average, and was usually too wide."}, "notes": ["Excitations within a partly filled d shell can absorb light far below this gap.", "Coordinates of k are in the reciprocal axes of the conventional cell.", "The remaining notes are on the crystal's structure and ground state.", "r²SCAN+U+rVV10 can choose the wrong magnetic order, or give one to a crystal that really has none."], "caution": "The crystal's structure or ground state is in some doubt; see the notes after the results.", "structure": {"cell": {"a": 8.762, "c": 14.239}, "sites": [["Cs", "4a", 0, 0, 0.25], ["Rb", "8h", 0.1616, 0.6616, 0], ["Co", "4b", 0, 0.5, 0.25], ["Cl", "4c", 0, 0, 0], ["Cl", "16l", 0.1434, 0.6434, 0.349]], "relaxed_in": "r²SCAN+U+rVV10 (U = 2.3 eV on Co)", "starting_structure": "a calculated one from the Alexandria database"}, "values": {"band_gap_eV": 4.66, "gap_type": "indirect, but nearly direct", "valence_top_at": "zone-boundary point k = (0.5, 0.5, 0)", "conduction_bottom_at": "zone-boundary point k = (0, 0, 1)", "least_direct_gap_eV": 4.67, "least_direct_gap_at": "zone-boundary point k = (0.5, 0.5, 0)", "sizes_of_the_largest_moments_within_atomic_spheres_μB": {"Co": 2.59}}, "ground_state": {"method": "r²SCAN+U+rVV10", "program": "dft", "energy_above_hull_meV_per_atom": 0, "band_gap_eV": 3.57, "magnetic_order": "antiferromagnetic", "kind_of_order_is_decided_in_this_method": false}, "notes_on_the_results": {"notes": ["The remaining notes are on the crystal's structure and ground state.", "The magnetic order is undecided, since the lowest states are too close to rank with confidence.", "The gap depends on the order: in r²SCAN+U+rVV10 and on the same k-points, another state, with a net moment of 3.0 μB per formula unit, has a gap that is 0.11 eV narrower."]}, "run_times": {"this_property": ["HSE06 single point with band energies (18 atoms, 16 k-points, bands at 3 k-points, spin-polarised): 49 s on 16 vCPUs (AMD EPYC)."]}}